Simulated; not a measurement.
{"step": "HCOOH* → HCOO* + H*", "covered_by": "tmm*, 3 in the cell, or 2.9 a nm²", "abbreviations": {"tmm": "trimethylenemethane, C4H6"}, "face": "Ru(0001)", "about": "Part of a network of reactions for the thermal atomic layer deposition of Ru on itself. The slab was cut from the crystal at rev-vdW-DF2's lattice (a = 2.711, c = 4.276 Å), and is 6.4 Å thick, with its lowest 50% of atoms held. In rev-vdW-DF2's tests of this slab with Cl, CO and an adatom, a finer k-mesh than the energies' moved an energy of adsorption by up to 0.01 eV (0.5%), a wider cell (where the site was the same) by 0.01 eV (0.6%), and more held layers by 0.07 eV (3.3%), where the percentages are of those energies' mean size.", "method": "Plane-wave PAW DFT in our DFT code. rev-vdW-DF2 made the structures and vibrations, from starts that learned potentials proposed, and r²SCAN+rVV10, optB88-vdW and RPBE are single points on those structures. optB88-vdW is close kin to rev-vdW-DF2, so their agreement shows little. RPBE has no dispersion, so it binds large fragments too weakly, to the slab and to each other. A star marks what is adsorbed. Energies are electronic, with no zero-point energy unless they say so. PET-MAD ran with D3 dispersion. The slab is Ru64, with its lowest 32 atoms held, in a cell of 1.02 nm² by 25 Å, with a dipole correction. Its k-mesh is 2×2 shifted for structures and 3×3 shifted for energies, which are extrapolated from a Gaussian smearing of 0.2 eV. Each energy had a search for lower electronic states. rev-vdW-DF2's also tested for a magnet, and the other methods have spin only where it found one. In a bond or a structure the slab's atoms are marked (s) and the layer's (l), and z is from the slab's highest atom under the layer alone. Atoms count as bonded within 1.22 times the sum of their covalent radii plus 0.1 Å, and hollows of different stacking aren't told apart. Wavenumbers are with the slab held still, so by the reduced mass the stretch of a bond to one of its atoms is too low, by up to about half where that atom is much the lighter. The layer is held still too, so the stretch of a heavy atom's bond to one of its light atoms can be several times too low. The layer's copies are spectators, and whatever the equation names is added to them. Every structure has that same count, which stay whole on the slab but are arranged anew, and its energy is taken against the layer alone, as its own search arranged it, which needn't be the lowest way. What is added can squeeze the spectators into the rest of a small cell, which can cost more than on a wide face at this coverage. Only a metal atom that is added, bare or in a complex, may bond to spectators, and not if one of its ligands is their like. Any other bond to one counts as another species, and so as another step. Whether such a layer would form, or last at a process's temperature, isn't tested here. Each reactant and product is at its lowest found, in a cell of its own with the whole layer.", "the_layer_alone_in_rev-vdW-DF2": {"copies_by_their_bonds": {"C to 1 Ru (×3)": 2, "C to 1 Ru (×4)": 1}}, "search": "The learned potential PET-MAD began 18 scans and 40 guesses with the bonds half made, tried tops in 64 further arrangements of the spectators, and refined the lowest. DFT tried 3 of its lowest paths, and a lower one may exist. Moves between sites, of the spectators too, are taken to be faster than the step.", "known_errors": ["Against 15 barriers of small molecules on Ru, Rh, Ir and NiAl, derived from measurements (three are those of functionals that match molecular beams, one of them RPBE), the mean absolute error was 0.41 eV (46% of the mean size) in rev-vdW-DF2, 0.50 (55%) in r²SCAN+rVV10, 0.35 (39%) in optB88-vdW and 0.16 (18%) in RPBE. On average rev-vdW-DF2 put the 7 from the gas 0.56 eV (77%) too low, the 5 splittings on the surface 0.29 eV (31%) too low and the 3 recombinations 0.28 eV (22%) too high. In rev-vdW-DF2, 29 differences between them of over 0.2 eV (0.87 on average) were 58% off, and 86% had the right sign. So rev-vdW-DF2 missed our pass mark (0.2 eV and 25%, with differences under 50% off and 85% right in sign). RPBE met it. Trends between faces are barely tested. No measured case had a halogen, a precursor or a large ligand, or was on Mo or a silicide.", "That check is of clean faces. Among spectators only two values were checked, water's binding among O on Ru and CO's barrier to burning among O on Rh (with 0.44 of a layer, against the measured 0.5), and the mean absolute error was 0.18 eV (20% of the mean size) in rev-vdW-DF2, 0.33 (37%) in r²SCAN+rVV10, 0.18 (21%) in optB88-vdW and 0.27 (30%) in RPBE. These are too few for a pass.", "A lower arrangement may exist. A fragment that is no step's reactant has seldom had such a start.", "Of 161 random states and tops on covered faces, a search twice as long from another seed found one lower by over 0.1 eV for 29 (18%), by 1.12 eV at most, and only a higher one for 25. It found one for 1 of the 2 that had none.", "In 14 random cases with no spin in the narrower cells, VASP's r²SCAN+rVV10 gave the saddles' heights over their two ends within 0.008 eV of this program's on average (1.0% of their mean size), and 0.04 eV at worst."], "outcome": "The top is a saddle that was converged on DFT's forces, with a negative curvature along its mode. DFT relaxations from its two sides gave the structures before and after it. Those could stop at 0.05 eV/Å, so either may be a shelf and no true minimum.", "top_above_the_reactants_eV": {"covered": {"rev-vdW-DF2": 0.44, "r²SCAN+rVV10": 0.56, "optB88-vdW": 0.45, "RPBE": 0.2, "range": "0.36 eV, 87% of their mean size (0.12 eV without RPBE)"}, "clean": {"rev-vdW-DF2": 0.31, "r²SCAN+rVV10": 0.32, "optB88-vdW": 0.33, "RPBE": 0.39}}, "top_above_the_free_molecule_eV": {"covered": {"rev-vdW-DF2": -0.08, "r²SCAN+rVV10": -0.3, "optB88-vdW": -0.04, "RPBE": 1.25, "range": "1.55 eV, 371% of their mean size (0.26 eV without RPBE)", "signs": "differ, but only by RPBE's"}, "clean": {"rev-vdW-DF2": -0.53, "r²SCAN+rVV10": -0.7, "optB88-vdW": -0.54, "RPBE": 0.2}}, "top_above_the_products_eV": {"covered": {"rev-vdW-DF2": 1.39, "r²SCAN+rVV10": 1.55, "optB88-vdW": 1.4, "RPBE": 1.17, "range": "0.38 eV, 28% of their mean size (0.16 eV without RPBE)"}, "clean": {"rev-vdW-DF2": 1.39, "r²SCAN+rVV10": 1.55, "optB88-vdW": 1.39, "RPBE": 1.24}}, "reaction_energy_eV": {"covered": {"rev-vdW-DF2": -0.94, "r²SCAN+rVV10": -0.99, "optB88-vdW": -0.95, "RPBE": -0.98, "range": "0.05 eV, 5% of their mean size (0.05 eV without RPBE)", "signs": "agree"}, "clean": {"rev-vdW-DF2": -1.07, "r²SCAN+rVV10": -1.23, "optB88-vdW": -1.06, "RPBE": -0.86}}, "rise_of_the_top_from_the_clean_face_eV": {"rev-vdW-DF2": 0.45, "r²SCAN+rVV10": 0.39, "optB88-vdW": 0.5, "RPBE": 1.05, "range": "0.66 eV, 110% of their mean size (0.11 eV without RPBE)", "signs": "agree"}, "rates": {"about": "By transition-state theory, at kT/h over the highest in free energy of the top and the two sides, with no tunnelling, diffusion or count of equivalent paths. Where two fragments meet, a constant is per site, and is to be multiplied by both coverages. The adsorbate's atoms vibrate harmonically on a rigid slab, with imaginary modes and those under 50 cm⁻¹ raised to that, which understates the entropy of what is loosely bound. They leave out the layer's own vibrations and the entropy of its arrangements.", "°C": [200, 300, 400], "forward": {"rev-vdW-DF2_zero_point_change_to_the_top_eV": -0.15, "rev-vdW-DF2_prefactor_over_the_top_at_300_°C_per_s": "1.7e+13", "log10_rate_constant_per_s": {"rev-vdW-DF2": [10.0, 10.7, 11.1], "r²SCAN+rVV10": [8.8, 9.6, 10.2], "optB88-vdW": [10.0, 10.6, 11.1], "RPBE": [12.7, 12.8, 12.9], "range": [3.9, 3.2, 2.7], "range_without_RPBE": [1.2, 1.1, 0.9]}}, "backward": {"rev-vdW-DF2_zero_point_change_to_the_top_eV": -0.07, "rev-vdW-DF2_prefactor_over_the_top_at_300_°C_per_s": "2.8e+13", "log10_rate_constant_per_s": {"rev-vdW-DF2": [-0.7, 1.9, 3.7], "r²SCAN+rVV10": [-2.4, 0.4, 2.4], "optB88-vdW": [-0.7, 1.8, 3.6], "RPBE": [1.6, 3.8, 5.3], "range": [4.0, 3.4, 2.9], "range_without_RPBE": [1.7, 1.5, 1.3]}}, "from_the_gas": {"about": "Of an ideal gas that is trapped at every collision, and then either leaves or takes this step, on 15 sites a nm². It assumes a free way to where the path begins, which may be a ready hole in the layer, so the real chance may be orders of magnitude lower.", "collisions_per_site_and_s_at_10_Pa": [12000.0, 11000.0, 10000.0], "log10_chance_per_collision_if_the_way_in_is_free": {"rev-vdW-DF2": [-2.5, -2.7, -2.9], "r²SCAN+rVV10": [-0.3, -0.8, -1.2], "optB88-vdW": [-2.9, -3.1, -3.2], "RPBE": [-16.6, -14.4, -12.8], "range": [16.3, 13.6, 11.6], "range_without_RPBE": [2.6, 2.3, 2.0]}}}, "in_rev-vdW-DF2": {"apart": {"HCOOH*": "O to 1 Ru (×2); C to 1 Ru", "H*": "H to 3 Ru", "HCOO*": "O to 1 Ru (×2)"}, "along_the_path": {"before": {"eV_against_the_top_on_the_structures_mesh": -0.08, "parting_O4–H5_Å": 1.05, "bonded": "O to 1 Ru"}, "top": {"eV_against_the_top_on_the_structures_mesh": 0.0, "parting_O4–H5_Å": 1.26, "bonded": "O to 1 Ru; H to 1 Ru"}, "after": {"eV_against_the_top_on_the_structures_mesh": -0.99, "parting_O4–H5_Å": 2.17, "bonded": "O to 1 Ru (×2); H to 3 Ru"}}, "at_the_top": {"bonds_to_the_slab_Å": {"O1–Ru(s)": [2.17], "H5–Ru(s)": [1.99]}, "own_bonds_Å": {"O1–C2": 1.25, "C2–H3": 1.11, "C2–O4": 1.28}, "bader_charge_e": -0.36, "bader_charges_e": {"O1": -1.14, "C2": 1.55, "H3": 0.07, "O4": -1.09, "H5": 0.24}, "work_function_eV": {"the_layer_alone": 4.04, "with_it": 3.93}, "wavenumbers_cm-1": "1044i 122 167 189 207 263 312 678 824 947 991 1283 1340 1569 2921", "to_the_nearest_spectators_Å": ["O4–H(l) 2.16", "C2–H(l) 2.21", "O1–H(l) 2.29"], "structure_Å": "O1 0.00 0.00 2.16; C2 0.63 0.68 3.00; H3 0.47 0.48 4.07; O4 1.49 1.61 2.74; H5 1.81 1.49 1.52; Ru(s) -0.17 0.12 0.01; Ru(s) 1.16 2.48 -0.07; H(l) 3.16 0.23 2.63; H(l) -0.88 2.24 2.60; H(l) -1.02 -2.01 2.57"}}, "notes": ["In RPBE the reactant lies above the free molecule at this structure, so barriers and rates from that state mean little there."], "doubts": ["The barrier to getting through the layer from the gas has no estimate here, and may be what limits this step."], "run_times": ["a search for a fragment's layers with the learned potential PET-MAD (124 atoms): 1,843 s on 16 vCPUs (AMD EPYC).", "anneals by molecular dynamics, and relaxations with a learned potential, and not DFT (94 atoms): 102 s on one shared H100.", "relaxations with a learned potential, and not DFT (94 atoms): 1 s on one shared H100.", "rev-vdW-DF2 relaxation of a slab in our DFT code, 4 runs (94 atoms): 94 to 155 s each on 16 vCPUs (AMD EPYC).", "rev-vdW-DF2 single point on a slab in our DFT code, with a search for lower electronic states, 3 runs (94 to 99 atoms): 31 to 696 s each on 16 vCPUs (AMD EPYC, Intel Xeon).", "a search for a fragment's poses with the learned potential PET-MAD (69 atoms): 489 s on 16 vCPUs (AMD EPYC).", "a search for a step's saddles with the learned potential PET-MAD, 2 runs (69 to 99 atoms): 1,042 to 1,134 s each on 16 vCPUs (AMD EPYC).", "a search for a fragment's poses among spectators with the learned potential PET-MAD (99 atoms): 680 s on 16 vCPUs (Intel Xeon).", "rev-vdW-DF2 search for a saddle and its ends in our DFT code, with the learned potential PET-MAD choosing the steps (99 atoms): 901 s on 16 vCPUs (AMD EPYC).", "r²SCAN+rVV10 single point on a slab in our DFT code, with a search for lower electronic states, 2 runs (94 to 99 atoms): 135 to 264 s each on 16 vCPUs (AMD EPYC, Intel Xeon).", "optB88-vdW single point on a slab in our DFT code, with a search for lower electronic states, 2 runs (94 to 99 atoms): 70 to 140 s each on 16 vCPUs (AMD EPYC, Intel Xeon).", "RPBE single point on a slab in our DFT code, with a search for lower electronic states, 2 runs (94 to 99 atoms): 39 to 41 s each on 16 vCPUs (AMD EPYC).", "rev-vdW-DF2 force constants of an adsorbate by finite differences in our DFT code (99 atoms): 397 s on 16 vCPUs (AMD EPYC)."]}